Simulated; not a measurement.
{"formula": "Fe2OF3", "space_group": "Amm2", "property": "magnetic ordering temperature, exchange couplings and magnons", "method": {"name": "r²SCAN+U (U = 2.5 eV on Fe) fit to collinear orders' energies, with a classical Monte Carlo", "program": "The DFT code and UppASD 6.0.2", "known_error": "On oxides and fluorides with a U it was mostly too low, and came within a quarter of the measured ordering temperature for 7 of 9 in our first test but only 1 of 11 in a second, where it gave 0.1 to 2 times the measured one, and it was far too high for a ferromagnetic iodide."}, "notes": ["These values belong to the calculated collinear order, which may well not be the real one, and another order would have others.", "The couplings are from the energies of collinear orders, with the relaxed crystal held. 29 runs were made, in cells of up to 24 atoms. The k-meshes have 72 to 250 points.", "The model leaves out anisotropy, which can hold a collinear order against a small gain.", "The Curie–Weiss temperature is much rougher than an ordering temperature, and can have the wrong sign where couplings compete.", "A coupling's neighbours are the number of such pairs that an atom of its first site has, on average.", "With a U the couplings and magnons may still be too strong. Classical spins order too low, which can hide that in the temperature.", "An element's sites are numbered as they come in the structure.", "The remaining notes are on the crystal's structure and ground state.", "In our tests on five chlorides and bromides, the gap in r²SCAN with a U was up to 1.5 eV too narrow. We have tested no fluoride, whose gap may be several eV too narrow.", "r²SCAN+U can choose the wrong magnetic order, or give one to a crystal that really has none."], "caution": "Some of these results are doubtful; see the notes after them.", "structure": {"cell": {"a": 3.099, "b": 6.841, "c": 6.569}, "sites": [["Fe", "2a", 0, 0, 0], ["Fe", "2b", 0.5, 0, 0.4593], ["O", "2a", 0, 0, 0.2927], ["F", "2a", 0, 0, 0.6868], ["F", "4e", 0.5, 0.2115, 0.9887]], "relaxed_in": "r²SCAN+U (U = 2.5 eV on Fe)", "starting_structure": "a calculated one from the Open Quantum Materials Database"}, "values": {"curie_temperature_K": null, "mean_field_temperature_K": null, "curie_weiss_temperature_K": -678, "model_keeps_the_order": false, "magnon_bandwidth_meV": null, "mean_spins_with_what_they_induce_μB": {"Fe1": 4.0, "Fe2": 5.0}, "chief_couplings": [{"pair": "Fe1–Fe1", "distance_Å": 3.1, "neighbours": 2, "spins": "parallel", "J_meV": -2.3}, {"pair": "Fe2–Fe2", "distance_Å": 3.1, "neighbours": 2, "spins": "parallel", "J_meV": -43.3}, {"pair": "Fe2–Fe2", "distance_Å": 5.66, "neighbours": 8, "spins": "parallel", "J_meV": -0.42}, {"pair": "Fe2–Fe2", "distance_Å": 6.2, "neighbours": 2, "spins": "parallel", "J_meV": -1.7}, {"pair": "Fe1–Fe2", "distance_Å": 3.39, "neighbours": 2, "spins": "opposed", "J_meV": -42.3}, {"pair": "Fe1–Fe2", "distance_Å": 3.76, "neighbours": 4, "spins": "opposed", "J_meV": -5.9}, {"pair": "Fe1–Fe2", "distance_Å": 3.87, "neighbours": 2, "spins": "opposed", "J_meV": -5.2}, {"pair": "Fe1–Fe2", "distance_Å": 5.54, "neighbours": 2, "spins": "opposed", "J_meV": -0.5}]}, "ground_state": {"method": "r²SCAN+U", "program": "dft", "energy_above_hull_meV_per_atom": 29, "magnetic_order": "ferrimagnetic"}, "notes_on_the_results": {"notes": ["They are fitted to E = −Σ J e·e over pairs of unit vectors, so a positive J favours parallel spins. There are 16 couplings, out to 6.6 Å, which take in those of longer bonds. Of the couplings, 8 are too small to tell from none, and taken as none. The fit misses the energies by 0.46 meV per spin, where those energies span 120 meV per spin.", "All of one atom's couplings add up to: Fe1 +115, Fe2 +26.2 meV. In such a sum each counts as positive where it favours this order. In the model, parallel spins lie 120 meV per spin above this order, with the structure held.", "Cooled in UppASD, the model ends in a spiral or canted state, 7.1 meV per spin below this order. That gain is 16.8% of the cooled state's energy. In that state the Fe2–Fe2 pairs at 3.10 Å that are parallel in this order have a mean cosine of −0.09, and the Fe1–Fe2 pairs at 3.39 Å that are opposed in this order have a mean cosine of −0.67.", "In a classical Monte Carlo (UppASD) the cooled state orders at 110 K, against 337 K in mean field. Since that state isn't the collinear order that was calculated, neither of its temperatures is given as a value. In a ferrimagnet the Curie–Weiss temperature describes only the susceptibility far above the transition, and says little about the transition itself.", "With the same couplings, quantum spins that all had one S would have mean-field and Curie–Weiss temperatures (S + 1)/S times as large as these classical ones. But the model's moments differ in size, and if the real spins do too, no such factor holds.", "The remaining notes are on the crystal's structure and ground state.", "The crystal's relaxation began in space group Pm with 6 atoms in the primitive cell, and ended within 0.03 Å of the higher symmetry of space group Amm2.", "In rougher runs, whose k-points may differ, another magnetic order lies only 2.7 meV per Fe above the one that is given, and has a gap in r²SCAN+U that is about 0.5 eV wider."]}, "run_times": {"this_property": ["r²SCAN+U single point, 13 runs (spin-polarised): from 19 s (6 atoms, 250 k-points) to 54 s (12 atoms, 140 k-points) on 4 vCPUs (Intel Xeon), summing to 7.9 min.", "r²SCAN+U single point, 16 runs (spin-polarised): from 13 s (12 atoms, 5×5×5 k-mesh) to 85 s (24 atoms, 75 k-points) on 16 vCPUs, summing to 11 min.", "UppASD, classical Heisenberg Monte Carlo temperature scan with the model's ground state (2 spins and 17 couplings per cell, supercells of some thousands of spins): 32 s on 16 vCPUs (AMD EPYC).", "Together these used 3.6 vCPU-hours."]}}